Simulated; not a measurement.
{"formula": "NbRh2", "space_group": "Cmmm", "property": "surface energy and work function", "of": {"face": "(0 0 1)", "terminations": ["Nb2Rh, with 3 Rh at 1.92 Å beneath it as cut", "3 Rh, with Nb2Rh at 1.92 Å beneath it as cut"]}, "method": {"name": "r²SCAN on a slab", "program": "dft", "known_error": "In our r²SCAN tests, work functions were 0.2 eV too low on average and up to 0.7 (37 faces of 16 crystals), and five elements' mean surface energies within 21% of measurement; compounds' are untested."}, "notes": ["The surface stress is rough: in our test on one face of a metal, it went from 0.8 to 1.9 N/m with the mesh and the thickness.", "The cut breaks 34.2 Nb–Rh (2.66 to 2.88 Å) and 17.1 Rh–Rh (2.73 to 2.77 Å) bonds per nm², for the two new faces together.", "The slab's two sides differ, so its energy and stress are their means, and any pair of numbers is in the order of the terminations.", "The slab is bare and stoichiometric. A learned potential (PET-OMat) chose its cut and starting positions, from which r²SCAN relaxed it, with its middle held. A reconstruction may have been missed, and no other thickness was tried."], "values": {"mean_surface_energy_J_per_m2": 2.79, "work_function_eV": [4.56, 4.45], "mean_tensile_surface_stress_averaged_over_directions_N_per_m": 2.2, "outer_atoms_move_out_from_slab_middle_A": [{"Nb": -0.04, "Rh": -0.06}, {"Rh": {"least": -0.17, "greatest": -0.06}}]}, "structure": {"cell": {"a": 3.898, "b": 11.988, "c": 3.83}, "sites": [["Nb", "4i", 0, 0.3455, 0], ["Rh", "2a", 0, 0, 0], ["Rh", "2c", 0.5, 0, 0.5], ["Rh", "4j", 0, 0.1665, 0.5]], "relaxed_in": "r²SCAN", "starting_structure": "a calculated one from the Open Quantum Materials Database", "slab": {"atoms": 24, "thickness_A": 15.3, "surface_cell": {"a": 3.9, "b": 6.3, "gamma": 72.0}}}, "ground_state": {"method": "r²SCAN", "program": "dft", "energy_above_hull_meV_per_atom": 0, "magnetic_order": "none"}, "notes_on_the_results": {"notes": ["Another cut of this face gives 2.87 J/m²."]}, "run_times": {"this_property": ["The learned potential PET-OMat, first guess at the structure, which DFT may not use (6 atoms): 9 s on 4 vCPUs (AMD EPYC).", "The learned potential PET-OMat, screening and relaxations of candidate slabs, 3 runs (at most 112 atoms): from 22 s (1 face) to 1.9 min (13 faces) on 16 vCPUs (AMD EPYC), summing to 2.9 min.", "r²SCAN relaxation in a fixed cell, 5 runs (cell with vacuum): from 33 s (18 atoms, 100 k-points, 4 steps) to 1.9 min (24 atoms, 60 k-points, 5 steps) on 16 vCPUs (Intel Xeon), summing to 6.4 min.", "r²SCAN single point, 10 runs: from 15 s (12 atoms, 1,190 k-points) to 2.6 min (36 atoms, 100 k-points, cell with vacuum) on 16 vCPUs, summing to 7.7 min.", "Together these used 4.5 vCPU-hours.", "These runs were for 5 cuts of its faces together."]}}